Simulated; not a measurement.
{"film": "amorphous In–Ga–Zn oxide (In:Ga:Zn = 3:1:1)", "defect": "one H in an oxygen vacancy", "method": "Plane-wave PAW DFT in VASP 6.6.1, with the potentials In_d, Ga_d_GW, Zn, O and H, at 450 eV, in a periodic amorphous cell of about 72 metal atoms, made self-consistent at the one k-point (¼, ¼, ¼). Each run begins with a rough one in PBEsol, which in a charged cell gives a BRMIX warning, as it starts from neutral atoms. Every run is a single point at a structure that r²SCAN relaxed in our DFT code, in a cell that a learned potential had quenched. A defect's structure is a minimum from a search about one site. It needn't be the lowest there, nor its charge the stable one. The cell has one defect for about 100 O, and a uniform background cancels any charge. Its O are matched to the perfect film's by the least movement, which also names any vacant site, and a distance from the defect is from the nearest of that site and its H. r²SCAN and LAK are meta-GGAs, and HSE06 is a screened hybrid. A quadrupole coupling, as NMR sees it, is C_Q = eQV_zz/h, where V_zz is the largest principal value in size of the electric field gradient at the nucleus, with the atoms at rest and no spin. η is that tensor's asymmetry, from 0 to 1, and near 1 the sign of C_Q means little. Q is 2.85783 for ²H, −25.58 for ¹⁷O, 772 for ¹¹⁵In, 107 for ⁷¹Ga and 122 for ⁶⁷Zn, in mb (Pyykkö, Mol. Phys. 116, 1328, 2018), the last good to 8%. The cores are frozen, so their polarisation is left out. The atoms described are any H, any hydroxyl's O, the nearest metal to any H on metal and, where electrons are trapped, the nearby metal or pair of metals whose spheres gain most s electrons in r²SCAN. Beside an H, those must also match the metals that hold the electrons in our DFT code. If that leaves no O or no metal, the most changed one is added, which is that within 4 Å whose 1s level the defect moves most, up or down. In, Ga and Zn count as bonded to O within 2.65, 2.35 and 2.5 Å, and to H within 2.45, 2.2 and 2.25, and H to O within 1.3.", "film's_making": "The film is modelled by 8 cubic, periodic and stoichiometric cells of 168 atoms, with no surface and no hydrogen of their own. A learned potential cooled each from a melt, at 10 K/ps from 1,900 to 700 K, at no pressure. r²SCAN relaxed the cells to zero pressure, though a cube keeps a shear stress of about 1 GPa, and aged them: it put a vacancy (neutral, and +2) or a proton at each O, or a hydride beside each metal atom, relaxed, undid that and relaxed again, and kept any form that was over 0.04 eV lower with no O–O or metal–metal bond. A wider search can still find lower ones. A sputtered or ALD film isn't made so, and its structure may differ.", "known_errors": "Against PySCF's r²SCAN with all electrons in 11 small molecules, the gradients at In, Ga and Zn were on average 10 to 12% too small with the usual potentials, and 2 to 4% with semicore ones, which free the next s and p shells. With either they were about 4% too small at O, and 3% too large at H. In four cells of amorphous InGaZnO₄, semicore potentials raised In's by 10%, Ga's by 9% and Zn's by 4%. No value here is corrected for that. In five defects' cells with the usual potentials, a cutoff of 600 eV or four k-points moved an element's in r²SCAN by under 1% on average. No larger cell was tried, and no second code has repeated a film.", "lab_check": "Against seven measured couplings of Zn, Ga and O in crystalline oxides and hydroxides, r²SCAN's median miss was 20%, which misses our bar of 15%, LAK's 20% and HSE06's 18%. r²SCAN's were 20 to 26% too small at three Ga, 43% at the one Zn, and up to 17% too large at three O. With semicore potentials, which we tried afterwards, its median miss was 18%. We found none at In or H, or in a film.", "series": "Quadrupole couplings: single H atoms in oxygen vacancies in amorphous In–Ga–Zn oxide (In:Ga:Zn = 3:1:1)", "cell": {"name": "cell 5, site 126", "atoms_with_no_defect": "In42 Ga14 Zn14 O98", "side_Å": 13.07, "film's_density_g/cm³": 6.27}, "charge": "+1", "hydrogen_is": "H on metal", "metals_about_the_vacant_site_in_the_perfect_film": "In3", "atoms_within_4_Å_of_the_defect_or_described_below,_by_their_numbers_in_this_cell,_xyz_in_Å": "the vacant site: -0.14 0.15 -0.19; H 167: 0.00 0.00 0.00; In 37: 0.74 1.22 1.36; In 36: -1.23 -1.27 -1.03; In 0: -1.16 1.92 -1.30; O 150: -2.54 0.18 -0.21; O 118: 0.98 1.33 -2.08; O 144: 0.24 2.88 -0.04; Zn 63: 1.62 -0.49 -2.23; O 120: 2.33 -1.52 -0.71; O 133: 1.01 -0.48 2.66; O 134: -1.38 1.21 2.25; O 131: -0.57 -2.93 0.07; O 129: -1.86 0.44 -2.64; O 128: 0.31 -1.97 -2.28; O 116: 2.65 1.54 0.42; Ga 51: -2.86 0.31 1.59; Ga 50: 1.17 -2.99 -0.65; Ga 55: 2.10 2.49 -1.07; In 26: 3.56 -0.45 0.48; In 30: -0.84 -0.78 3.53; O 138: -2.84 2.96 -0.41; O 76: -2.69 -1.12 2.68; O 73: -2.95 -2.05 -1.92; O 94: 0.87 2.72 2.80", "about_this_form": ["The film doesn't go back once this defect is undone, so its changes include a lasting rearrangement."], "nuclei": [{"nucleus": "²H of atom 167", "is": "an H on metal", "neighbours_(and_how_many_O_each_metal_has)": "In at 1.97 Å (5 O), In at 2.05 Å (5 O); nearest O at 2.55 and 2.66 Å", "C_Q_MHz": {"r²SCAN": 0.048, "LAK": 0.05, "HSE06": 0.05}, "η": {"r²SCAN": 0.06, "LAK": 0.05, "HSE06": 0.06}}, {"nucleus": "¹⁷O of atom 150", "is": "the most changed O within 4 Å", "neighbours_(and_how_many_O_each_metal_has)": "Ga at 1.84 Å (4 O), In at 2.12 Å (5 O), In at 2.13 Å (6 O), In at 2.47 Å (6 O)", "from_the_defect_Å": 2.4, "in_the_perfect_film": "Ga at 1.80 Å (4 O), In at 2.08 Å (6 O), In at 2.09 Å (6 O)", "moved_from_there_Å": 0.71, "in_the_perfect_film_in_r²SCAN": {"C_Q_MHz": 4.46, "η": 0.59}, "C_Q_MHz": {"r²SCAN": 2.12, "LAK": -1.96, "HSE06": 2.26}, "η": {"r²SCAN": 0.96, "LAK": 0.95, "HSE06": 0.93}}, {"nucleus": "¹¹⁵In of atom 37", "is": "the nearest metal to an H on metal", "neighbours": "O at 2.08, 2.15, 2.16, 2.23 and 2.30 Å; H at 1.97 Å; nearest metal Ga at 3.06 Å", "from_the_defect_Å": 1.97, "in_the_perfect_film": "O at 2.08, 2.09, 2.18, 2.19, 2.31 and 2.32 Å; nearest metal Ga at 3.12 Å", "moved_from_there_Å": 0.07, "in_the_perfect_film_in_r²SCAN": {"C_Q_MHz": -203, "η": 0.78}, "C_Q_MHz": {"r²SCAN": 129, "LAK": 128, "HSE06": 134}, "η": {"r²SCAN": 0.38, "LAK": 0.4, "HSE06": 0.32}}], "other_atoms_within_4_Å": {"columns": "the atom (and its neighbours), its distance from the defect in Å, C_Q in MHz in the perfect film in r²SCAN, the same here in r²SCAN, LAK and HSE06, and η here in r²SCAN", "rows": ["In 36 (5 O and 1 H, was 6 O) 1.98 244 -187 -185 -199 0.81", "In 0 (6 O) 2.32 203 -206 -205 -216 0.58", "O 118 (InGaZn2) 2.49 2.51 2.57 2.49 2.61 0.45", "O 144 (In3Ga) 2.76 2.74 2.94 2.72 3.12 0.66", "Zn 63 (4 O) 2.78 16.9 20.4 20.8 20.6 0.32", "O 120 (InGaZn) 2.87 -5.19 4.96 -4.59 -5.19 0.98", "O 133 (In2Ga) 2.88 3.56 3.93 3.55 4.20 0.29", "O 134 (In3Ga) 2.90 3.31 3.19 2.96 3.35 0.50", "O 131 (In2Ga) 2.99 5.59 4.68 4.30 4.91 0.68", "O 129 (In3Ga) 3.00 3.59 -3.76 -3.56 -3.92 0.40", "O 128 (InGaZn2) 3.01 -2.07 -2.19 -2.06 -2.28 0.48", "O 116 (In2Ga2) 3.09 -1.74 -1.82 -1.72 -1.93 0.80", "Ga 51 (4 O) 3.25 -16.7 -17.5 -17.3 -18.2 0.88", "Ga 50 (5 O) 3.28 -12.5 -9.9 -9.9 -10.3 0.75", "Ga 55 (5 O) 3.36 -6.7 10.5 10.7 10.9 0.67", "In 26 (5 O) 3.62 -201 -195 -193 -210 0.73", "In 30 (5 O) 3.71 272 240 238 253 0.41", "O 138 (In2Ga2) 3.90 -3.00 -3.56 -3.38 -3.73 0.33", "O 76 (InGaZn) 3.96 5.11 5.20 4.72 5.48 0.31", "O 73 (In3Zn) 3.97 -2.13 1.50 1.42 1.62 0.81", "O 94 (In2Ga) 4.00 5.33 5.16 4.67 5.48 0.41"]}, "run_times": ["r²SCAN ground state, with core levels and field gradients, in VASP, 2 runs (168 atoms): 600 to 1,169 s each on 16 vCPUs (AMD EPYC, Intel Xeon).", "LAK ground state, with core levels and field gradients, in VASP (168 atoms): 873 s on 16 vCPUs (AMD EPYC).", "HSE06 ground state, with core levels and field gradients, in VASP (168 atoms): 2,889 s on 16 vCPUs (AMD EPYC)."]}